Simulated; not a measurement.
{"formula": "C14H14Br2O2Se", "space_group": "P-1", "property": "Bader charges", "method": {"name": "r²SCAN+rVV10, with Bader's analysis of the density", "program": "our DFT code", "known_error": "In our tests on over 100 crystals, our DFT code's and VASP's mean charges of an element differed by 0.01 e in the median, and by about 0.3 e at most, in perchlorates, where our DFT code's match a calculation with all the electrons."}, "notes": ["Sites are numbered by element in the order of the structure's list, and are given only where an element's atoms differ by 0.05 e or more.", "A Bader charge is not an oxidation state: in a salt it's usually smaller, and in an alloy it also counts how the atoms share the space.", "Our own script averages the atoms' charges, and gives any maximum of the density on a bond between two like atoms of a non-metal or metalloid to those atoms.", "The remaining notes are on the crystal's structure and ground state.", "In a crystal of molecules, the gap in r²SCAN+rVV10 was typically 35 to 45% narrower than by G₀W₀ in our tests."], "structure": {"cell": {"a": 7.676, "b": 8.589, "c": 11.505, "alpha": 85.06, "beta": 87.19, "gamma": 75.33}, "sites": [["C", "2i", 0.0334, 0.0469, 0.3339], ["C", "2i", 0.0445, 0.6633, 0.7046], ["C", "2i", 0.0836, 0.1906, 0.3008], ["C", "2i", 0.1119, 0.763, 0.3624], ["C", "2i", 0.1459, 0.9491, 0.6346], ["C", "2i", 0.1825, 0.273, 0.9784], ["C", "2i", 0.2242, 0.6621, 0.679], ["C", "2i", 0.2361, 0.8409, 0.036], ["C", "2i", 0.2296, 0.3829, 0.8959], ["C", "2i", 0.2403, 0.1069, 0.9648], ["C", "2i", 0.2748, 0.8031, 0.6423], ["C", "2i", 0.332, 0.3267, 0.7978], ["C", "2i", 0.349, 0.0515, 0.8681], ["C", "2i", 0.3941, 0.1624, 0.7846], ["H", "2i", 0.0031, 0.5529, 0.7279], ["H", "2i", 0.009, 0.7519, 0.3032], ["H", "2i", 0.0597, 0.7571, 0.4521], ["H", "2i", 0.1037, 0.3126, 0.0559], ["H", "2i", 0.1867, 0.0581, 0.6055], ["H", "2i", 0.1765, 0.7856, 0.1109], ["H", "2i", 0.1829, 0.8149, 0.9553], ["H", "2i", 0.2235, 0.1865, 0.2788], ["H", "2i", 0.1906, 0.5105, 0.9093], ["H", "2i", 0.2315, 0.6653, 0.3526], ["H", "2i", 0.3822, 0.7941, 0.0354], ["H", "2i", 0.3981, 0.9238, 0.857], ["H", "2i", 0.4143, 0.7999, 0.6198], ["H", "2i", 0.4779, 0.1198, 0.7094], ["O", "2i", 0.1655, 0.9096, 0.3334], ["O", "2i", 0.1858, 0.0105, 0.0492], ["Se", "2i", 0.4151, 0.4684, 0.6825], ["Br", "2i", 0.2802, 0.3573, 0.5121], ["Br", "2i", 0.4129, 0.4269, 0.1639]], "relaxed_in": "r²SCAN+rVV10", "starting_structure": "a measured one from the Crystallography Open Database"}, "values": {"mean_charges_e": {"C": 0.1, "H": 0.07, "O": -1.16, "Se": 0.8, "Br": -0.43}, "charges_of_unlike_sites_e": {"C1": 0.55, "C2": 0.0, "C3": 0.0, "C4": 0.44, "C5": -0.02, "C6": 0.0, "C7": -0.28, "C8": 0.45, "C9": 0.0, "C10": 0.56, "C11": 0.0, "C12": -0.28, "C13": -0.02, "C14": 0.0, "H1": 0.09, "H2": 0.04, "H3": 0.06, "H4": 0.07, "H5": 0.09, "H6": 0.06, "H7": 0.04, "H8": 0.09, "H9": 0.08, "H10": 0.05, "H11": 0.06, "H12": 0.09, "H13": 0.09, "H14": 0.09}, "mean_basin_volumes_Å3": {"C": 10.3, "H": 6.4, "O": 14.7, "Se": 18.8, "Br": 37.8}}, "ground_state": {"method": "r²SCAN+rVV10", "program": "our DFT code", "energy_above_hull_meV_per_atom": 213, "magnetic_order": "none"}, "notes_on_the_results": {"notes": ["The remaining notes are on the crystal's structure and ground state.", "Its volume ends 5% smaller than in the measured structure from which it began. The calculation leaves out thermal and zero-point expansion."]}, "run_times": {"this_property": ["Our DFT code, r²SCAN+rVV10 single point with Bader charges (66 atoms, 60 k-points): 46 s on 16 vCPUs (AMD EPYC)."]}}